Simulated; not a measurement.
{"title": "The resistivity that Mo3Al's own point defects add", "method": "Plane-wave PAW DFT, at 570 eV with a Fermi–Dirac smearing of 0.1 eV. In a small cell of 64 sites, r²SCAN relaxed each defect from one or more shaken starts with no symmetry, and the lowest end was searched for lower electronic and magnetic states in each functional but LAK, which is run without spin, and only where r²SCAN finds no moment. A moment that gains under 0.01 eV is dropped. That form, and up to two within 0.2 eV of it, were then relaxed with their symmetry held in a large cell of 216 sites at the crystal's own lattice, which chose between them. The resistivity is that of a lone defect in the infinite metal, to all orders in the large cell's self-consistent potential (on 3×3×3 k-points), and is averaged over its equivalent sites and orientations. One at.% is one defect for each 100 of the crystal's atoms. PBEsol, RPBE and LAK take the same structure, scaled to their own volume of the crystal. It's the cold, dilute limit, with no phonons, clusters or Kondo effect, and with no spin–orbit coupling unless that is named.", "our tests": "In our r²SCAN tests on about ten symmetric defects in six good metals, a denser mesh or a smearing of 0.04 eV changed the resistivity by at most 2%, and a cell of half the size by at most 4% (or 5% for one very weak scatterer). On 28 impurities' places, about twice as many fresh starts of the same kinds found nothing lower by more than about 0.01 eV, but other kinds of start often did. The functionals' spread is no bound on the error.", "lab check": "This method passed its lab check on elemental metals. The main method differed from the measured residual resistivities of 67 solutes and vacancies, in 12 elemental metals, by 30% on average, where our limit for passing is 35%. The 6 vacancies were off by a factor of 1.6 on average (5 too high), and the 12 solutes in cobalt by a factor of 1.6 on average (11 too low). The worst was a magnetic solute, too low by a factor of 4.9 in r²SCAN, but within a quarter in three other functionals. The main method differed from 6 less certain values, among them Ru's only two, by a factor of 2.3 on average. We found no measurement for Rh, Ir or a compound.", "host": {"formula": "Mo3Al", "structure": "A15", "space group": "Pm-3n (223)", "a, b and c in r²SCAN, Å": [4.947, 4.947, 4.947]}, "defects": [{"defect": "Al between the sites", "the added resistivity in the dilute limit, in µΩ·cm per at.%, as a mean over directions": {"r²SCAN": 52.0, "PBEsol": 52.3, "RPBE": 52.2, "LAK": 51.3}, "the methods' range, as % of their mean": 2, "that resistivity from the small cell, in r²SCAN": {"relaxed": 51.6}, "the relaxed defect, in r²SCAN": {"nearest atoms' distances from it, Å (and those of their sites in the perfect crystal)": ["1 Mo at 2.21 (1.31)", "1 Al at 2.32 (1.97)", "1 Mo at 2.33 (1.99)", "1 Mo at 2.36 (2.08)", "1 Al at 2.50 (2.41)", "1 Mo at 2.70 (2.72)", "1 Mo at 2.74 (2.77)"], "largest move of a host atom, Å": 0.91, "swelling of the crystal at a fixed number of sites, Å³, from the stress": 22.9}, "search": {"starts": 4, "of which ended in this form": 4}, "doubts": ["Some of these results are doubtful; see the notes after them."], "notes_on_the_results": {"doubts": ["A host atom has moved 0.91 Å from its site, so the name says only how the defect began, and the method is less reliable for it.", "Its r²SCAN energy of formation is about 0.3 eV lower than in the small cell, and so may not have converged."]}}, {"defect": "Mo between the sites", "the added resistivity in the dilute limit, in µΩ·cm per at.%, as a mean over directions": {"r²SCAN": 73.6, "PBEsol": 74.8, "RPBE": 74.0, "LAK": 70.2}, "the methods' range, as % of their mean": 6, "that resistivity from the small cell, in r²SCAN": {"relaxed": 72.3}, "the relaxed defect, in r²SCAN": {"nearest atoms' distances from it, Å (and those of their sites in the perfect crystal)": ["1 Al at 2.33 (1.78)", "3 Mo at 2.33 (1.79)", "1 Al at 2.58 (2.50)", "3 Mo at 2.86 (2.88)"], "largest move of a host atom, Å": 0.55, "swelling of the crystal at a fixed number of sites, Å³, from the stress": 26.6}, "search": {"starts": 4, "of which ended in this form": 2, "next lowest ends, in r²SCAN": [{"eV higher, in the small cell": 0.52, "nearest atoms": {"Mo": 3, "Al": 1}, "shortest distance, Å": 2.09}, {"eV higher, in the small cell": 1.38, "nearest atoms": {"Mo": 4, "Al": 4}, "shortest distance, Å": 2.25}]}, "doubts": ["Some of these results are doubtful; see the notes after them."], "notes_on_the_results": {"doubts": ["Its r²SCAN energy of formation is about 0.3 eV lower than in the small cell, and so may not have converged."]}}, {"defect": "a vacancy on the Al site", "the added resistivity in the dilute limit, in µΩ·cm per at.%, as a mean over directions": {"r²SCAN": 6.52, "PBEsol": 6.07, "RPBE": 6.52, "LAK": 7.41}, "the methods' range, as % of their mean": 20, "that resistivity from the small cell, in r²SCAN": {"relaxed": 6.53, "with the host's atoms left on their sites": 6.73}, "the relaxed defect, in r²SCAN": {"nearest atoms' distances from the empty site, Å (and those of their sites in the perfect crystal)": ["12 Mo at 2.71 (2.77)"], "largest move of a host atom, Å": 0.05, "swelling of the crystal at a fixed number of sites, Å³, from the stress": -6.0}, "search": {"starts": 1}}, {"defect": "a vacancy on the Mo site", "the added resistivity in the dilute limit, in µΩ·cm per at.%, as a mean over directions": {"r²SCAN": 52.2, "PBEsol": 54.9, "RPBE": 52.5, "LAK": 47.1}, "the methods' range, as % of their mean": 15, "that resistivity from the small cell, in r²SCAN": {"relaxed": 52.5, "with the host's atoms left on their sites": 54.7}, "the relaxed defect, in r²SCAN": {"nearest atoms' distances from the empty site, Å (and those of their sites in the perfect crystal)": ["2 Mo at 2.39 (2.47)", "4 Al at 2.70 (2.77)"], "largest move of a host atom, Å": 0.09, "swelling of the crystal at a fixed number of sites, Å³, from the stress": -4.3}, "search": {"starts": 1}}, {"defect": "Al on the Mo site", "the added resistivity in the dilute limit, in µΩ·cm per at.%, as a mean over directions": {"r²SCAN": 33.4, "PBEsol": 34.4, "RPBE": 34.0, "LAK": 32.2}, "the methods' range, as % of their mean": 7, "that resistivity from the small cell, in r²SCAN": {"relaxed": 33.4, "with the host's atoms left on their sites": 32.6}, "the relaxed defect, in r²SCAN": {"nearest atoms' distances from it, Å (and those of their sites in the perfect crystal)": ["2 Mo at 2.53 (2.47)", "4 Al at 2.75 (2.77)", "8 Mo at 3.03 (3.03)"], "largest move of a host atom, Å": 0.05, "swelling of the crystal at a fixed number of sites, Å³, from the stress": 0.7, "Bader charge, e": 1.44, "host atoms' median Bader charges, e": {"Al": 1.17, "Mo": -0.39}}, "search": {"starts": 1}}, {"defect": "Mo on the Al site", "the added resistivity in the dilute limit, in µΩ·cm per at.%, as a mean over directions": {"r²SCAN": 40.9, "PBEsol": 41.9, "RPBE": 41.2, "LAK": 38.5}, "the methods' range, as % of their mean": 8, "that resistivity from the small cell, in r²SCAN": {"relaxed": 41.3, "with the host's atoms left on their sites": 41.7}, "the relaxed defect, in r²SCAN": {"nearest atoms' distances from it, Å (and those of their sites in the perfect crystal)": ["12 Mo at 2.78 (2.77)"], "largest move of a host atom, Å": 0.02, "swelling of the crystal at a fixed number of sites, Å³, from the stress": 3.9, "Bader charge, e": -0.05, "host atoms' median Bader charges, e": {"Al": 1.17, "Mo": -0.39}}, "search": {"starts": 1}}], "off its composition": {"about": "The host's chemical potentials are those of dilute vacancies and antisites (and of any self-interstitials that were calculated) at a low temperature. An excess is held by the commonest of them, as long as that has under 2% of its sites at 400 °C. Near that limit, or near a switch, several defects share it. In our tests the given value was then up to 45% off at that limit, and up to severalfold or more at a switch. No second phase is allowed for, so a real compound may not get that far off its composition.", "energies of formation at the exact composition, eV": {"Al between the sites": {"r²SCAN": 7.28, "PBEsol": 7.25, "RPBE": 6.76}, "Mo between the sites": {"r²SCAN": 7.87, "PBEsol": 7.82, "RPBE": 7.29}, "a vacancy on the Al site": {"r²SCAN": 3.14, "PBEsol": 3.18, "RPBE": 2.97}, "a vacancy on the Mo site": {"r²SCAN": 3.34, "PBEsol": 3.31, "RPBE": 3.02}, "Al on the Mo site": {"r²SCAN": 1.38, "PBEsol": 1.36, "RPBE": 1.26}, "Mo on the Al site": {"r²SCAN": 1.38, "PBEsol": 1.36, "RPBE": 1.26}}, "an excess of Mo": {"is held by": {"r²SCAN": "Mo on the Al site", "PBEsol": "Mo on the Al site", "RPBE": "Mo on the Al site"}, "added resistivity in the dilute limit, µΩ·cm for each at.% more Mo": {"r²SCAN": 40.9, "PBEsol": 41.9, "RPBE": 41.2}}, "an excess of Al": {"is held by": {"r²SCAN": "Al on the Mo site", "PBEsol": "Al on the Mo site", "RPBE": "Al on the Mo site"}, "added resistivity in the dilute limit, µΩ·cm for each at.% more Al": {"r²SCAN": 33.4, "PBEsol": 34.4, "RPBE": 34.0}}}, "series": ["The resistivity of compounds for wiring that are off their composition", "The resistivity of self-interstitials in conductors for wiring", "The resistivity of vacancies in conductors for wiring", "The resistivity of antisites in conductors for wiring"], "structures, in r²SCAN": {"crystal": {"primitive vectors, Å": [[4.9469, 0.0, 0.0], [0.0, 4.9469, 0.0], [0.0, 0.0, 4.9469]], "atoms, Å": ["Al 0 0 0", "Al 2.4735 2.4735 2.4735", "Mo 1.2367 0 2.4735", "Mo 3.7102 0 2.4735", "Mo 0 2.4735 1.2367", "Mo 0 2.4735 3.7102", "Mo 2.4735 3.7102 0", "Mo 2.4735 1.2367 0"], "supercell, in primitive vectors": [[3, 0, 0], [0, 3, 0], [0, 0, 3]]}, "Al between the sites": {"place in the crystal, Å": [0.755, 1.411, 1.154], "nearest atoms, from there": ["Al 0 0 0", "Mo -1.233 1.823 0.208", "Al -0.836 -1.684 -1.353", "Mo 0.585 -1.672 1.519", "Mo 1.957 -0.25 -1.298", "Al 1.791 1.087 1.363", "Mo -0.757 1.081 -2.359", "Mo -1.963 -1.392 1.311", "Mo -0.78 1.055 2.541", "Mo 1.67 2.277 -1.144", "Mo -3.204 -0.149 -1.143", "Mo 1.764 -2.698 -1.159", "Mo 3.018 -1.458 1.324", "Al -3.379 1.062 1.381", "Mo 0.464 3.628 1.336", "Mo 0.51 -1.43 -3.67", "Mo -0.734 -3.945 0.097", "Al -0.736 3.743 -1.282", "Al -0.766 -1.42 3.83", "Al 1.723 1.064 -3.651", "Mo 1.731 -0.195 3.803", "Mo -3.34 2.35 -1.205", "Mo 4.217 1.045 0.074", "Mo -3.263 -2.653 -1.16", "Mo -1.992 -1.418 -3.677", "Mo -2.081 3.729 1.404", "Al 1.778 -3.984 1.323"]}, "Mo between the sites": {"place in the crystal, Å": [1.443, 1.443, 1.443], "nearest atoms, from there": ["Mo 0 0 0", "Mo -0.276 -1.908 1.304", "Mo -1.908 1.304 -0.276", "Mo 1.304 -0.276 -1.908", "Al 1.345 1.345 1.345", "Al -1.487 -1.487 -1.487", "Mo 2.248 -1.462 1.009", "Mo -1.462 1.009 2.248", "Mo 1.009 2.248 -1.462", "Mo -1.408 1.041 -2.693", "Mo 1.041 -2.693 -1.408", "Mo -2.693 -1.408 1.041", "Mo 1.024 -0.229 3.523", "Mo -0.229 3.523 1.024", "Mo 3.523 1.024 -0.229", "Al -1.488 -1.458 3.59", "Al -1.458 3.59 -1.488", "Al 3.59 -1.488 -1.458", "Mo -0.185 -1.452 -3.974", "Mo -1.452 -3.974 -0.185", "Mo -3.974 -0.185 -1.452", "Al 1.038 1.102 -4.061", "Al 1.102 -4.061 1.038", "Al -4.061 1.038 1.102", "Mo 1.028 2.302 3.632", "Mo 2.302 3.632 1.028", "Mo 3.632 1.028 2.302"]}, "a vacancy on the Al site": {"place in the crystal, Å": [0.0, 0.0, 0.0], "nearest atoms, from there": ["Mo 1.223 0 2.422", "Mo 0 2.422 1.223", "Mo 2.422 1.223 0", "Mo 1.223 0 -2.422", "Mo 0 2.422 -1.223", "Mo 0 -2.422 1.223", "Mo 2.422 -1.223 0", "Mo 0 -2.422 -1.223", "Mo -1.223 0 2.422", "Mo -2.422 1.223 0", "Mo -1.223 0 -2.422", "Mo -2.422 -1.223 0", "Al 2.47 2.47 2.47", "Al 2.47 2.47 -2.47", "Al 2.47 -2.47 2.47", "Al 2.47 -2.47 -2.47", "Al -2.47 2.47 2.47", "Al -2.47 2.47 -2.47", "Al -2.47 -2.47 2.47", "Al -2.47 -2.47 -2.47"]}, "a vacancy on the Mo site": {"place in the crystal, Å": [1.237, 0.0, 2.473], "nearest atoms, from there": ["Mo 2.387 0 0", "Mo -2.387 0 0", "Al -1.187 0 -2.424", "Al 1.187 2.424 0", "Al -1.187 0 2.424", "Al 1.187 -2.424 0", "Mo -1.268 2.5 -1.233", "Mo -1.268 2.5 1.233", "Mo 1.268 1.233 -2.5", "Mo 1.268 1.233 2.5", "Mo -1.268 -2.5 -1.233", "Mo -1.268 -2.5 1.233", "Mo 1.268 -1.233 -2.5", "Mo 1.268 -1.233 2.5", "Al 3.715 0 -2.459", "Al 3.715 0 2.459", "Al -3.715 2.459 0", "Al -3.715 -2.459 0", "Mo 3.69 2.478 -1.234", "Mo 3.69 2.478 1.234", "Mo 3.69 -2.478 -1.234", "Mo 3.69 -2.478 1.234", "Mo -3.69 1.234 -2.478", "Mo -3.69 1.234 2.478", "Mo -3.69 -1.234 -2.478", "Mo -3.69 -1.234 2.478"]}, "Al on the Mo site": {"place in the crystal, Å": [1.237, 0.0, 2.473], "nearest atoms, from there": ["Al 0 0 0", "Mo 2.528 0 0", "Mo -2.528 0 0", "Al -1.234 0 -2.458", "Al 1.234 2.458 0", "Al -1.234 0 2.458", "Al 1.234 -2.458 0", "Mo -1.248 2.465 -1.242", "Mo -1.248 2.465 1.242", "Mo 1.248 1.242 -2.465", "Mo 1.248 1.242 2.465", "Mo -1.248 -2.465 -1.242", "Mo -1.248 -2.465 1.242", "Mo 1.248 -1.242 -2.465", "Mo 1.248 -1.242 2.465", "Al 3.718 0 -2.474", "Al 3.718 0 2.474", "Al -3.718 2.474 0", "Al -3.718 -2.474 0", "Mo 3.705 2.478 -1.238", "Mo 3.705 2.478 1.238", "Mo 3.705 -2.478 -1.238", "Mo 3.705 -2.478 1.238", "Mo -3.705 1.238 -2.478", "Mo -3.705 1.238 2.478", "Mo -3.705 -1.238 -2.478", "Mo -3.705 -1.238 2.478"]}, "Mo on the Al site": {"place in the crystal, Å": [0.0, 0.0, 0.0], "nearest atoms, from there": ["Mo 0 0 0", "Mo 1.235 0 2.489", "Mo 0 2.489 1.235", "Mo 2.489 1.235 0", "Mo 1.235 0 -2.489", "Mo 0 2.489 -1.235", "Mo 0 -2.489 1.235", "Mo 2.489 -1.235 0", "Mo 0 -2.489 -1.235", "Mo -1.235 0 2.489", "Mo -2.489 1.235 0", "Mo -1.235 0 -2.489", "Mo -2.489 -1.235 0", "Al 2.478 2.478 2.478", "Al 2.478 2.478 -2.478", "Al 2.478 -2.478 2.478", "Al 2.478 -2.478 -2.478", "Al -2.478 2.478 2.478", "Al -2.478 2.478 -2.478", "Al -2.478 -2.478 2.478", "Al -2.478 -2.478 -2.478"]}}, "run_times": ["r²SCAN relaxation of the perfect crystal (8 atoms): 12 s on 8 vCPUs (AMD EPYC).", "r²SCAN relaxations from several starts, without symmetry, in the DFT code, 6 runs (63 to 65 atoms): 288 to 889 s each on 16 vCPUs (AMD EPYC).", "r²SCAN search for lower electronic states in the DFT code, 6 runs (63 to 65 atoms): 221 to 486 s each on 16 vCPUs (AMD EPYC).", "PBEsol stresses of the perfect crystal, for its volume, in the DFT code (8 atoms): 11 s on 8 vCPUs (AMD EPYC).", "PBEsol search for lower electronic states in the DFT code, in which at least one calculation stopped for want of memory: 337 s on 16 vCPUs (AMD EPYC).", "PBEsol search for lower electronic states in the DFT code (65 atoms): 17 s on one H200.", "RPBE stresses of the perfect crystal, for its volume, in the DFT code (8 atoms): 11 s on 8 vCPUs (AMD EPYC).", "RPBE search for lower electronic states in the DFT code, 6 runs (63 to 65 atoms): 96 to 299 s each on 16 vCPUs (AMD EPYC).", "r²SCAN relaxation, in which at least one calculation stopped for want of memory: 1,194 s on 16 vCPUs (AMD EPYC).", "r²SCAN relaxation (217 atoms): 39 s on one H200.", "r²SCAN residual resistivity in the DFT code, in which at least one calculation stopped for want of memory: 231 s on 16 vCPUs (AMD EPYC).", "r²SCAN residual resistivity in the DFT code (217 atoms): 34 s on one H100.", "PBEsol residual resistivity in the DFT code, in which at least one calculation stopped for want of memory: 210 s on 16 vCPUs (AMD EPYC).", "PBEsol residual resistivity in the DFT code (217 atoms): 27 s on one H200.", "RPBE residual resistivity in the DFT code, in which at least one calculation stopped for want of memory: 160 s on 16 vCPUs (AMD EPYC).", "RPBE residual resistivity in the DFT code (217 atoms): 30 s on one H200.", "LAK stresses of the perfect crystal, for its volume, in the DFT code (8 atoms): 19 s on 8 vCPUs (AMD EPYC).", "LAK residual resistivity in the DFT code, in which at least one calculation stopped for want of memory: 127 s on 16 vCPUs (AMD EPYC).", "LAK residual resistivity in the DFT code (217 atoms): 35 s on one H200.", "r²SCAN residual resistivity in the DFT code, 15 runs (63 to 217 atoms): 43 to 524 s each on 16 vCPUs (AMD EPYC, Intel Xeon).", "r²SCAN single point on the perfect supercell in the DFT code, 2 runs (64 to 216 atoms): 9 to 62 s each on 16 vCPUs (AMD EPYC).", "PBEsol single point on the perfect supercell in the DFT code (216 atoms): 30 s on 16 vCPUs (AMD EPYC).", "RPBE single point on the perfect supercell in the DFT code (216 atoms): 44 s on 16 vCPUs (AMD EPYC).", "r²SCAN stresses of the perfect crystal, for its volume, in the DFT code (8 atoms): 13 s on 8 vCPUs (AMD EPYC).", "PBEsol search for lower electronic states in the DFT code, 5 runs (63 to 65 atoms): 96 to 185 s each on 16 vCPUs (AMD EPYC).", "r²SCAN relaxation, 5 runs (215 to 217 atoms): 98 to 579 s each on 16 vCPUs (AMD EPYC).", "PBEsol residual resistivity in the DFT code, 5 runs (215 to 217 atoms): 184 to 471 s each on 16 vCPUs (AMD EPYC).", "RPBE residual resistivity in the DFT code, 5 runs (215 to 217 atoms): 195 to 452 s each on 16 vCPUs (AMD EPYC).", "LAK residual resistivity in the DFT code, 5 runs (215 to 217 atoms): 239 to 567 s each on 16 vCPUs (AMD EPYC)."]}